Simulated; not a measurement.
{"formula": "YRhZn", "space_group": "Cmcm", "property": "a calculation that gave no result", "of": {"calculation": "a search for hops in a learned potential", "settings": {"ion": "Rh", "by": "vacancy"}}, "method": {"name": "a search for hops in a learned potential, for the crystal as relaxed in r²SCAN", "program": "UPET 0.3.1, and the DFT code"}, "caution": "The crystal's structure or ground state is in some doubt; see the notes after the results.", "structure": {"cell": {"a": 4.118, "b": 9.812, "c": 5.568}, "sites": [["Y", "4c", 0, 0.2912, 0.25], ["Rh", "4c", 0, 0.5848, 0.25], ["Zn", "4a", 0, 0, 0]], "relaxed_in": "r²SCAN", "starting_structure": "a calculated one from the Alexandria database"}, "ground_state": {"method": "r²SCAN", "program": "dft", "energy_above_hull_meV_per_atom": 16, "magnetic_order": "none"}, "notes_on_the_results": {"notes": ["No barrier is given for Rh by vacancies, since the lowest path that was found between Rh's own sites needs a hop of 3.24 Å, while Zn's lie 2.62 Å from them, so that a cycle of jumps through those, which isn't tried, may be lower. So DFT had no sound path to calculate. The search ran in the learned potential PET-MAD, in a supercell of 48 atoms that repeats every 9.9 Å, with the crystal's lattice held. The vacancy and its saddles were then relaxed again in a cell of 288 atoms (19.4 Å), whose energies are given. Energies are counted from the vacancy's lowest form. The hops are one of 3.24 Å in the bc plane, with its saddle at 1.90 eV; one of 4.74 Å, at 3.13 eV; one of 4.12 Å along a, at 3.19 eV; one of 5.24 Å, at 3.25 eV; one of 5.32 Å along ⟨110⟩, at 3.62 eV. As the potential relaxes them, without DFT, the hops that it followed to a saddle cross the crystal along c at 1.90 eV, which fails a check and may be far off. That figure doesn't count as a value. Every barrier, place, length and energy here, but the perfect crystal's, comes from structures that the learned potential relaxed and DFT didn't. Within one search, any second potential only recalculates the energies, with no atom moved, and its figures aren't given here.", "The remaining notes are on the crystal's structure and ground state.", "The crystal lies 16 meV per atom above another structure of this formula, one from the Materials Project in space group Pnma."]}, "run_times": {"this_calculation": ["The learned potential PET-MAD, relaxations and nudged elastic bands for a vacancy's hops (47 atoms, at least 5 paths, minima and saddles relaxed again with 287 atoms): 7.0 min on 16 vCPUs (AMD EPYC)."]}}